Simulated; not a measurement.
{"formula": "CrUO4", "space_group": "Pbcn", "property": "electric field gradients and quadrupole couplings", "method": {"name": "r²SCAN+U (U = 1 eV on Cr and 1 eV on uranium)", "program": "dft", "known_error": "In our tests on 74 crystals, none a known magnet or with a U, 83 quadrupole couplings lay typically 10% from the measured ones, but small ones can be far off, and in four salts with nearly degenerate d orbitals Fe's Mössbauer splittings were mostly 1.6 to 3 times too large."}, "notes": ["The gradients are for atoms at rest. Vzz is the tensor's principal value of largest size. A coupling is the size of eQVzz/h, for the isotope's tabulated quadrupole moment Q (Stone, IAEA, INDC(NDS)-0833, 2021). A site's number counts its element's sites in the structure's order.", "Spin–orbit coupling is left out, which can move the gradients at and beside U. In our tests it moved some heavy elements' by next to nothing, and Bi's in Bi₂Se₃ by over half.", "The gradients are those of the magnetic state, whose order, uneven filling of the orbitals or slight distortion can give a site a gradient or an asymmetry that the structure's symmetry forbids. Where it makes a site's atoms differ, the largest is given. An NQR line leaves out the hyperfine field of that order, which would split it.", "The remaining notes are on the crystal's structure and ground state.", "The ground state's moments on uranium are the spins alone, without the orbital moments that spin–orbit coupling brings. The real moments on uranium, and their order, may be quite different, or they may vanish.", "In our tests on oxides, the gap in r²SCAN with a U missed measured ones by 0.5 eV on average, and was about as often too wide as too narrow.", "With spin–orbit coupling a gap in r²SCAN+U is usually too narrow, so it needn't be nearer the real one than the gap without.", "r²SCAN+U can choose the wrong magnetic order, or give one to a crystal that really has none."], "caution": "The crystal's structure or ground state is in some doubt; see the notes after the results.", "values": {"sites": {"Cr": {"Vzz_1e21_V_per_m2": -0.76, "asymmetry": 0.27, "isotope": "53Cr", "quadrupole_coupling_size_MHz": 2.74, "highest_NQR_line_MHz": 1.39}, "U": {"Vzz_1e21_V_per_m2": null}, "O1": {"Vzz_1e21_V_per_m2": -3.35, "asymmetry": 0.57, "Vzz_axis": "at 84° to its shortest bond (to Cr)", "isotope": "17O", "quadrupole_coupling_size_MHz": 2.07, "highest_NQR_line_MHz": 0.589}, "O2": {"Vzz_1e21_V_per_m2": -4.38, "asymmetry": 0.13, "Vzz_axis": "at 84° to its shortest bond (to Cr)", "isotope": "17O", "quadrupole_coupling_size_MHz": 2.71, "highest_NQR_line_MHz": 0.811}}}, "structure": {"cell": {"a": 4.874, "b": 11.837, "c": 5.095}, "sites": [["Cr", "4c", 0, 0.0633, 0.25], ["U", "4c", 0, 0.3328, 0.25], ["O", "8d", 0.2207, 0.1886, 0.0955], ["O", "8d", 0.2747, 0.4483, 0.0705]], "relaxed_in": "r²SCAN+U (U = 1 eV on Cr and 1 eV on uranium)", "starting_structure": "a measured one from the Crystallography Open Database"}, "ground_state": {"method": "r²SCAN+U", "program": "dft", "energy_above_hull_meV_per_atom": 0, "magnetic_order": "ferromagnetic"}, "notes_on_the_results": {"notes": ["In 10²¹ V/m², Vzz comes out as +21.3 (asymmetry 0.49) at U. That isn't given as a value, since the f shell may be partly filled, and this calculation can't be relied on for which of its orbitals are filled.", "By Löwdin's projections, O1's p orbital along the axis of Vzz holds 1.68 electrons, and the two across it 1.58 each on average; O2's p orbital along the axis of Vzz holds 1.71 electrons, and the two across it 1.60 each on average. These counts move charge from anions to cations, so they compare only between sites with like neighbours, and to about 0.03 electron. In our tests an imbalance of under 0.2 electron followed the gradient poorly.", "The remaining notes are on the crystal's structure and ground state.", "The electrons with a U may settle in several states, and this is the lowest that a search found in this cell."]}, "run_times": {"this_property": ["r²SCAN+U single point with electric field gradients (24 atoms, 144 k-points, spin-polarised): 48 s on 16 vCPUs (AMD EPYC).", "r²SCAN+U single point (24 atoms, 144 k-points, spin-polarised): 56 s on 16 vCPUs (AMD EPYC).", "Together these used 28 vCPU-minutes."]}}